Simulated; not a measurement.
{"formula": "FrVCl3", "space_group": "P6_3/mmc", "property": "altermagnetism and spin splitting", "method": {"name": "r²SCAN+U+rVV10 (U = 1 eV on V)", "program": "dft", "known_error": "Its classing of a given order agreed with a second analysis for all 137 antiferromagnets in our tests, so it is as sure as the calculated order and structure."}, "notes": ["The values leave out spin–orbit coupling.", "The remaining notes are on the crystal's structure and ground state.", "Nearly all the compounds of Fr from which the hull is built are copies of like elements' compounds, so a missing competing phase is likelier than usual.", "In our tests on five chlorides and bromides, the gap in r²SCAN with a U was up to 1.5 eV too narrow.", "r²SCAN+U+rVV10 can choose the wrong magnetic order, or give one to a crystal that really has none."], "caution": "Some of these results are doubtful; see the notes after them.", "structure": {"cell": {"a": 7.288, "c": 6.029}, "sites": [["Fr", "2c", "1/3", "2/3", 0.25], ["V", "2a", 0, 0, 0], ["Cl", "6h", 0.8428, 0.6856, 0.25]], "relaxed_in": "r²SCAN+U+rVV10 (U = 1 eV on V)", "starting_structure": "a guess, made by putting other elements into another crystal's structure, with its cell estimated from like compounds, by learned potentials and a fit to DFT's volumes"}, "values": {"is_altermagnet": false, "largest_spin_moment_within_a_sphere_μB": 2.44, "best_other_order_less_best_altermagnet_meV_per_magnetic_atom": -0.3}, "ground_state": {"method": "r²SCAN+U+rVV10", "program": "dft", "energy_above_hull_meV_per_atom": 0, "magnetic_order": "antiferromagnetic"}, "notes_on_the_results": {"notes": ["In the calculated order, spins are opposed in all of the V–V pairs at 3.01 Å. The real crystal's pattern can be another.", "It isn't an altermagnet, since a translation takes one spin's atoms to the other's, which makes the two spins' bands the same at every k-point. Of the orders that were searched, the best altermagnet lies within 0.5 meV per V of it, which is too close to rank. That compares the best order of each sort on the structure and k-points of the search's rougher runs, and so leaves out what each gains by relaxing. The two oppose about the same shares of the near pairs of spins, so a list of orders by those shares may show them as one."]}}